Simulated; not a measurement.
{"material": "amorphous Al₅₆Zr₂₆Hf₁₈ oxynitride with 50% N", "nominal_atomic_percent": {"Al": 23.57, "Hf": 7.58, "N": 28.96, "O": 28.96, "Zr": 10.94}, "how_its_cells_were_made": "The learned potential PET-MAD-S 1.6 cooled 6 melts of about 101 atoms (starting temperature 3600 to 4300 K) at 79 to 95 K/ps, with its pressure corrected to DFT's, to 45% of their starting temperature, and then to 300 K in a few ps. VASP, in r²SCAN+rVV10 without spin, then relaxed each glass's atoms and volume at 0 K. Springs kept the hot anions from pairing. So fast a quench leaves more disorder than a real glass has, and the composition may really crystallise or unmix.", "cell": "Number 6 of 6. One cell's values scatter about the glass's.", "atoms_in_the_cell": {"Al": 25, "Hf": 7, "N": 29, "O": 30, "Zr": 11}, "structure": {"method": "A learned potential's quench, last relaxed in r²SCAN+rVV10 by our DFT code.", "cubic_cell_side_angstrom": 10.614, "positions_angstrom": {"Al": [[6.2, 7.66, 8.64], [10.21, 8.24, 0.96], [7.81, 0.95, 8.41], [1.08, 3.58, 0.29], [0.83, 6.9, 5.59], [8.17, 3.67, 7.21], [5.15, 7.23, 0.62], [7.07, 9.56, 6.16], [0.54, 5.89, 2.65], [0.79, 5.05, 8.06], [2.72, 5.44, 4.66], [4.29, 3.05, 4.13], [4.88, 10.29, 8.49], [1.71, 1.68, 2.78], [8.95, 3.34, 10.2], [9.15, 8.65, 4.55], [2.12, 1.14, 0.23], [7.96, 6.67, 2.24], [6.59, 4.99, 0.43], [2.31, 9.79, 8.94], [8.67, 6.49, 6.57], [6.94, 9.69, 3.23], [4.57, 0.06, 4.2], [4.94, 6.77, 3.07], [6.02, 1.67, 6.25]], "Hf": [[8.97, 6.35, 9.58], [4.37, 8.3, 6.07], [4.26, 9.94, 1.14], [4.08, 5.62, 8.88], [9.64, 1.05, 2.08], [3.45, 2.8, 6.81], [1.88, 6.95, 0.13]], "N": [[8.56, 2.49, 3.48], [0.64, 2.08, 1.26], [0.86, 5.34, 4.39], [6.22, 6.16, 1.85], [5.8, 9.46, 4.84], [3.96, 4.31, 5.46], [8.35, 4.9, 0.23], [7.52, 0.7, 6.6], [4.34, 3.76, 8.38], [3.43, 9.59, 7.41], [3.75, 0.46, 9.91], [0.03, 3.78, 9.37], [0.01, 7.53, 9.92], [10.3, 0.29, 6.86], [5.58, 8.75, 10.18], [8.45, 8.3, 6.23], [5.5, 0.43, 2.55], [4.56, 1.62, 5.16], [5.1, 6.7, 7.39], [5.69, 3.35, 0.56], [8.0, 7.98, 8.89], [10.43, 6.35, 7.09], [2.54, 0.24, 1.88], [4.39, 8.21, 2.11], [0.38, 8.55, 4.8], [0.48, 0.78, 3.86], [0.96, 7.55, 2.0], [9.63, 3.09, 6.21], [3.78, 5.93, 0.32]], "O": [[1.23, 0.7, 9.33], [10.41, 9.83, 1.62], [1.32, 5.0, 1.27], [2.05, 1.35, 6.71], [2.09, 5.92, 8.87], [3.03, 9.7, 4.55], [6.01, 6.16, 9.77], [3.56, 5.62, 3.1], [7.79, 10.39, 1.67], [8.43, 10.28, 4.18], [4.96, 1.38, 7.68], [2.65, 6.98, 5.63], [7.99, 5.35, 7.81], [7.95, 5.42, 5.27], [5.35, 6.74, 4.75], [6.44, 0.58, 9.49], [2.89, 2.96, 3.05], [9.36, 5.69, 2.8], [1.65, 3.73, 7.23], [2.85, 2.94, 0.13], [8.23, 2.64, 8.67], [8.51, 7.71, 0.87], [2.63, 8.73, 10.34], [5.55, 3.54, 3.07], [8.9, 10.44, 9.22], [5.95, 9.14, 7.52], [7.91, 8.05, 3.37], [8.42, 2.09, 0.74], [6.6, 3.35, 6.41], [1.11, 8.95, 7.84]], "Zr": [[6.74, 2.15, 2.12], [3.88, 4.26, 1.54], [0.45, 2.04, 7.79], [1.59, 10.06, 6.13], [7.52, 9.47, 10.45], [1.44, 9.36, 3.0], [5.77, 5.29, 6.04], [9.37, 4.24, 4.39], [9.33, 1.18, 5.26], [9.73, 8.97, 7.96], [4.83, 2.23, 9.66]]}}, "density": {"method": "The volume that VASP's r²SCAN+rVV10 gave after the learned potential's quench.", "known_error": "It was 4% from the measured density (root mean square) in 45 oxide glasses and dense films.", "g_per_cm3": 5.3}, "thermal_conductivity": {"method": "Calculated by the harmonic theory of Allen and Feldman, in r²SCAN+rVV10 without spin, by our plane-wave PAW DFT code. That relaxed the cell's atoms again at its volume, to 0.003 eV/Å, and found its force constants by perturbation theory, at 500 eV and Γ. They were interpolated to 4×4×4 wavevectors, with the long-ranged forces of the Born charges. A mode's diffusivity sums its couplings to the others by the heat flux, and we gave that sum's delta function a Gaussian's standard deviation of 1.4 meV, which is four spacings of the lower half of the modes. The modes have Bose–Einstein statistics, and the structure is frozen at every temperature. Anharmonicity, the long free paths of sound waves, any electrons' heat and a film's interfaces are left out.", "known_error": "It usually reads low, and it failed its check on films. For about 55 bulk oxide glasses at room temperature, it gave a median 0.8 of the measured value, and 0.65 to 1.1 for eight in ten. About a quarter of those were measured as diffusivities, which we multiplied by our own heat capacities. For 19 oxide and nitride films the median was 0.8 too, but that range was 0.5 to 1.6, and it predicted the changes between one laboratory's films no better than assuming none. In–Zn and In–Ga–Zn oxides read 0.45 to 0.75, and no oxide of Hf or Zr could be checked. Other temperatures are nearly unchecked, and the cold values can be much lower still, as Si₃N₄'s was at 100 K.", "cautions": ["Some of these results are doubtful; see the notes after them."], "at_300_k_w_per_m_k": 1.01, "along_x_y_and_z_at_300_k_w_per_m_k": [0.999, 1.04, 0.992], "by_temperature_w_per_m_k": {"100 K": 0.421, "150 K": 0.631, "200 K": 0.796, "250 K": 0.919, "300 K": 1.01, "400 K": 1.13, "500 K": 1.19, "600 K": 1.24}, "notes_on_the_results": {"cautions": ["In this cell, halving or doubling the Gaussian changes the value at 100 K by 11%."]}}, "dielectric_response": {"method": "Perturbation theory in r²SCAN+rVV10 by our DFT code, on a shifted 2×2×2 mesh, with the ions' part from the harmonic modes at Γ. One soft mode can dominate that part in a cell.", "known_error": "These weren't themselves checked against measurements. In 356 oxide cells both constants were a median 2% above those of a method in VASP, whose static constant erred by about 25% against measured oxides. That one was 1.6 to 1.8 times too high for five of nine films with much La or Zr, and only 0.4 to 0.6 of the four highest measured constants, those of Nb₂O₅, SrTa₂O₆, LaLuO₃ and a bismuth borate.", "electronic_dielectric_constant": 4.97, "static_dielectric_constant": 17.4, "mean_born_charges_e": {"Al": 2.81, "Hf": 4.64, "N": -2.89, "O": -2.38, "Zr": 4.78}}, "run_times": ["r²SCAN+rVV10 relaxation, perturbation theory with a field and Allen–Feldman sums in our DFT code (102 atoms): 481 s on 16 vCPUs (AMD EPYC)."]}